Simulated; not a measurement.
{"formula": "Mg2TaMoO6", "space_group": "P2_1/m", "property": "refractive index and optical absorption", "method": {"name": "r²SCAN+U by independent particles, moved to HSE06's gap, without excitons, local fields, phonons or spin–orbit coupling", "program": "our DFT code", "known_error": "We have no test on magnets, and in our tests on 54 other crystals with direct gaps over 1.2 eV, it missed the refractive index measured below the gap by 3% on average."}, "notes": ["In a magnet one shift for all transitions is crude, and those within an ion's own shell, which colour many such crystals, are missing.", "Spin–orbit coupling, which is left out, may change the gap and this spectrum.", "The onsets share the error of HSE06's gap. In our one test on a magnet of a 4d or 5d metal HSE06's gap was about 2 eV wider than the measured one, and in 44 magnetic insulators of 3d metals it missed by 0.7 eV on average.", "The remaining notes are on the crystal's structure and ground state.", "In r²SCAN+U, our DFT code puts Mo₂O₃, of which our lists have no measured sample, 0.2 eV per Mo below a mixture of Mo and MoO₂, with the metal at its fitted energy. VASP, whose U acts on other orbitals, puts it 0.1 eV above. So the energy of a reaction in which trivalent Mo changes its valence is unsure by a few tenths of an eV per Mo, which can bear on the energy above the hull.", "The gap in r²SCAN+U may be too narrow, but a U on Mo or W can also open a gap in a crystal that is really a metal.", "r²SCAN+U can choose the wrong magnetic order, or give one to a crystal that really has none."], "caution": "Some of these results are doubtful; see the notes after them.", "values": {"refractive_index_at_long_wavelengths": 2.19, "electronic_permittivity": 4.78, "refractive_index_at_589_nm": 2.3, "refractive_index_at_589_nm_by_polarisation": {"along b": 2.19, "at 35° from a": 2.33, "at 34° from c": 2.38}, "birefringence_at_long_wavelengths": 0.122, "birefringence_at_589_nm": 0.191, "abbe_number": null, "onset_of_direct_absorption_at_1_per_μm_eV": 2.83, "onset_above_band_gap_eV": 0.31, "onset_of_direct_absorption_at_10_per_μm_eV": 3.05, "direct_absorption_at_589_nm_per_μm": 0, "efficiency_of_an_ideal_solar_cell_0.5_μm_thick_by_direct_absorption_percent": 6.0}, "structure": {"cell": {"a": 5.289, "b": 7.646, "c": 5.395, "beta": 91.21}, "sites": [["Mg", "2e", 0.0102, 0.25, 0.4658], ["Mg", "2e", 0.497, 0.25, 0.9533], ["Ta", "2a", 0, 0, 0], ["Mo", "2d", 0.5, 0, 0.5], ["O", "2e", 0.1278, 0.25, 0.0746], ["O", "2e", 0.3666, 0.25, 0.5942], ["O", "4f", 0.1559, 0.5681, 0.3162], ["O", "4f", 0.3143, 0.5671, 0.8354]], "relaxed_in": "r²SCAN+U (U = 2.7 eV on Mo)", "starting_structure": "a calculated one from the Alexandria database"}, "ground_state": {"method": "r²SCAN+U", "program": "our DFT code", "energy_above_hull_meV_per_atom": 86, "magnetic_order": "antiferromagnetic"}, "notes_on_the_results": {"notes": ["Every transition is moved up by 0.07 eV, which makes the least direct gap 2.55 eV, as in HSE06. The band gap in HSE06 is 2.51 eV, and without phonons nothing is absorbed between the two.", "The transition across r²SCAN+U's least direct gap is forbidden or nearly so: its Kane energy 2|p|²/m is under 0.01 eV. The first transition at that point whose mean Kane energy is 1 eV or more lies 2.36 eV higher.", "The polarisations' onsets lie close together: their spread, from where one reaches 1 per μm to where all do, is 0.04 eV.", "Up to 10 eV, the mean ε₂, smoothed by 0.1 eV, has peaks of 2.5 at 3.2 eV and 5.5 at 6.1 eV.", "The mean index rises by 0.1295 from 656 to 486 nm, for an Abbe number of 10.0, which doesn't count, since the crystal absorbs at or near those wavelengths.", "Sunlight (AM1.5G) offers 6.0 mA/cm² above the band gap of 2.51 eV, of which a film 500 nm thick on a mirror, with no reflection at its front, absorbs 3.0. With only the radiative loss of a perfect absorber with that gap, a film's efficiency would be 6.0%.", "HSE06 can hold up moments and open a false gap in a compound of a 4d or 5d metal that is really a metal, as many ruthenates and molybdates are."]}, "run_times": {"this_property": ["Our DFT code, HSE06 single point with band energies (40 atoms, 16 k-points, bands at 5 k-points, spin-polarised): 1.8 min on 16 vCPUs (AMD EPYC).", "Our DFT code, PBEsol+U single point (40 atoms, 6 k-points, spin-polarised): 19 s on 4 vCPUs (AMD EPYC).", "Our DFT code, HSE06 single point (40 atoms, 16 k-points, spin-polarised): 90 s on 16 vCPUs (AMD EPYC).", "Our DFT code, r²SCAN+U single point with independent-particle optics (40 atoms, 96 k-points, 48-point k-mesh for the optics, 308 bands, k·p interpolation between the k-points, spin-polarised): 1.9 min on 16 vCPUs (AMD EPYC).", "Our DFT code, r²SCAN+U single point with independent-particle optics (40 atoms, 96 k-points, 1 k-point for the optics, 94 empty bands, spin-polarised): 58 s on 16 vCPUs (AMD EPYC).", "Together these used 98 vCPU-minutes."]}}